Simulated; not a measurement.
{"formula": "GaGeAsS", "space_group": "P3m1", "property": "large polarons", "method": {"name": "r²SCAN+rVV10, by Fröhlich's model and Feynman's solution of it, from the band masses, the Born charges and the vibrations at Γ, with the response to a field in r²SCAN", "program": "dft", "known_error": "In our tests on six simple semiconductors and halides, the electrons' coupling lay within 20% of the value that follows from measurements in five (listed by Devreese, arXiv:cond-mat/0004497) and was half of it in CuCl (whose measured phonon we took from memory), and holes, edges of d or f bands and compounds of Pb, Bi or Po weren't tested."}, "notes": ["Spin–orbit coupling is left out. Where an edge is made of the levels of As, other than s levels, it can change that carrier's mass severalfold, and the other values change with the mass.", "Masses are in electron masses, at the polar phonons' energy from each band edge, and α is the Fröhlich coupling. The model leaves out short-range forces, which can trap a carrier whatever its α.", "Here k is in the reciprocal vectors of the cell that is given.", "The remaining notes are on the crystal's structure and ground state.", "The gap in r²SCAN+rVV10 is typically 20 to 30% too narrow, by our tests."], "caution": "Some of these results are doubtful; see the notes after them.", "values": {"electron_frohlich_coupling": null, "electron_polaron_binding_meV": null, "electron_polaron_mass_m_e": null, "hole_frohlich_coupling": 0.308, "hole_polaron_binding_meV": 12, "hole_polaron_mass_m_e": 0.43, "mean_longitudinal_polar_phonon_meV": 38}, "structure": {"cell": {"a": 3.701, "c": 7.781}, "sites": [["Ga", "1a", 0, 0, 0], ["Ge", "1a", 0, 0, 0.3117], ["As", "1b", "1/3", "2/3", 0.4587], ["S", "1c", "2/3", "1/3", 0.8719]], "relaxed_in": "r²SCAN+rVV10", "starting_structure": "a calculated one from the Alexandria database"}, "ground_state": {"method": "r²SCAN+rVV10", "program": "dft", "energy_above_hull_meV_per_atom": 42, "magnetic_order": "none"}, "notes_on_the_results": {"notes": ["ε∞ is 8.34 and ε₀ is 10.0, and 1/ε∞ − 1/ε₀, as a mean over directions, is 0.0189. The longitudinal polar modes that screen most lie at about 38 meV.", "Electrons, at M: the conductivity mass is 0.29, and α uses ⟨√m⟩² = 0.34. Summed over the polar modes, α is 0.21, and with a mean phonon of 38 meV the length √(ħ/2mω) is 17.1 Å. The polaron is bound by 8.0 meV, and its mass is 0.30. With the band's anisotropy, the coupling is taken to add to the polaron's mass as α = 0.26 would in a round band. By direction and band, the masses run from about 0.15 to 1.4 or more, so one mass stands for them only roughly. None of these numbers for the electrons counts as a value, since in r²SCAN+rVV10 another valley at A, or a flat stretch of the band, lies within 0.05 eV of their edge, and the model leaves that out.", "Holes, at a point near k = (0.03, 0.01, 0.5): the conductivity mass is 0.40, and α uses ⟨√m⟩² = 0.66. Summed over the polar modes, α is 0.31, and with a mean phonon of 38 meV the length √(ħ/2mω) is 12.3 Å. The polaron is bound by 11.8 meV, and its mass is 0.43. With the band's anisotropy, the coupling is taken to add to the polaron's mass as α = 0.49 would in a round band. By direction and band, the masses run from about 0.14 to 2.4 or more, so one mass stands for them only roughly.", "With so narrow a calculated gap, ε∞ and a light band's mass can be far off, and the polarons' values with them."]}, "run_times": {"this_property": ["r²SCAN+rVV10 finite-difference Γ-point phonons with their ground state (4 atoms, 243 k-points): 9 s on 16 vCPUs (AMD EPYC).", "r²SCAN DFPT permittivity and Born charges with their ground state (4 atoms, 243 k-points, 1,125-point k-mesh for the density and further k-points of its own for the field's response): 82 s on 4 vCPUs (AMD EPYC).", "r²SCAN+rVV10 single point with band energies, 6 runs (4 atoms, 108 k-points): from 7 s (bands at 5 k-points) to 31 s (bands at 393 k-points) on 4 vCPUs (Intel Xeon), summing to 76 s.", "Together these used 13 vCPU-minutes."]}}